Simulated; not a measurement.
{"material": "TiGa3", "space_group": "I4/mmm (139)", "method": "Plane-wave PAW DFT in our DFT code, on a perfect, fully ordered crystal, which may really be disordered, or stable only at another pressure or temperature. The main method, r²SCAN, relaxed it at 0 K within its space group, and searched its primitive cell for a lower electronic or magnetic state. Its Fermi surface is in r²SCAN, PBEsol, LAK (the meta-GGA of Lebeda, Aschebrock and Kümmel), HSE06 and r²SCAN with spin–orbit coupling, all from that structure and any moments, with no further search. Spin–orbit coupling is left out unless it's named. The interpolated bands were cut into sheets at a row of energies, for a thermal mean at 295 K, and Chambers's formula was summed over the electrons' semiclassical orbits on them, without magnetic breakdown. Except in any section on phonons, the scattering isn't calculated. Every state is assumed to have either the same mean free path λ or the same relaxation time, whose size then cancels from the weak-field Hall coefficient.", "definitions": "The Hall tensor R is that of E = (R B) × J, and is negative for electrons. Its mean is a third of its trace. The Hall density is 1/|eR|, from that mean, and counts the carriers only for a single round pocket. ρλ is the resistivity times an equal path, and its mean is that of the mean conductivity. The Hall mobility is the size of the mean R over the mean resistivity, so in an anisotropic metal it mixes directions. It's left out where the anisotropy is extreme, or puts it above the mobility for every choice of axes. The ballistic conductance is per area of the named plane. x lies along a, y in the plane of a and b, and z at right angles to both.", "tests": "Our tests, as shares of a Hall tensor's largest component (or of 0.5e-10 m³/C, if that is more), for assumed scattering: in the main method, finer meshes and sheets moved about 4,000 metals' tensors at 0 K by a median 0.3%, about one in 100 by over 10%, and the worst by 56%. Our own sum over the triangles stands in for the orbits where the usual sheets failed, where ρλ differs over tenfold between directions, or where the tensors at 0 and 295 K lie very far apart. In PBEsol, VASP with BoltzTraP2 repeated 131 cells of up to 8 atoms within a median 2.5% for equal paths and 5% for equal times, though a tenth were over about 20% off, and the worst 73%. The finer settings moved the mean transverse magnetoresistance at 100 T nm by a median 0.3% of itself and up to 20%, where it's over 0.001%. HSE06's k-mesh is twice as coarse as the others', and neither it nor the phonons' meshes were tested.", "lab_check": "Our Hall coefficients missed their lab check, which was fixed beforehand for equal paths. In 15 nonmagnetic compounds at room temperature, two of them silicides and none an aluminide, the main method's differed from the measured ones by a median 59%, with one sign wrong, and 5 of 14 elements' signs were wrong too. For equal times the compounds' differed by 57%, with no sign wrong. With the phonons' own scattering they differed by 39%, with no sign wrong, in the 14 that gave a value. Most of the measurements are of films or were read off figures, and three doubtful ones were left out. Other studies of three of our worst misses, which we looked for only afterwards, differ from those used by up to tenfold and lie nearer to ours, so these figures may overstate our errors up to twofold.", "series": ["The Ga–Ti system: Hall coefficients", "Crystals in I4/mmm with 1+2 Ga and 1 X in the primitive cell: Hall coefficients"], "doubts": ["Some of these results are doubtful; see the notes after them."], "with_the_phonons'_scattering": {"method": "The linearised Boltzmann equation was solved at 295 K, at each functional's own 0 K lattice and without spin–orbit coupling, with harmonic phonons and their couplings from density-functional perturbation theory. It leaves out thermal expansion, anharmonicity, defects and all other scattering. The mean free path is ρλ over the resistivity, averaged over three axes.", "by_method": {"r²SCAN": {"Hall_coefficient_1e-10_m3_C": {"field along a": -0.141, "field along c": 1.84, "mean": 0.518}, "resistivity_uohm_cm": {"along a": 11.4, "along c": 12.7, "mean": 11.8}, "mean_free_path_nm": 12.2, "Hall_mobility_cm2_V_s": 4.4, "cell_lengths_A": [3.762, 3.762, 8.731]}, "PBEsol": {"Hall_coefficient_1e-10_m3_C": {"field along a": -0.189, "field along c": 1.64, "mean": 0.422}, "resistivity_uohm_cm": {"along a": 11.1, "along c": 12.4, "mean": 11.5}, "mean_free_path_nm": 12.4, "Hall_mobility_cm2_V_s": 3.7, "cell_lengths_A": [3.747, 3.747, 8.676]}, "RPBE": {"Hall_coefficient_1e-10_m3_C": {"field along a": -0.162, "field along c": 1.69, "mean": 0.454}, "resistivity_uohm_cm": {"along a": 13.3, "along c": 14.9, "mean": 13.8}, "mean_free_path_nm": 10.8, "Hall_mobility_cm2_V_s": 3.3, "cell_lengths_A": [3.84, 3.84, 8.902]}}, "the_resistivity's_lab_check": "This method missed its lab check. At room temperature the main method differed from the measured phonon-limited resistivities of 10 compounds by a factor of 1.6 on average (7 too low). Studies of one compound can differ by 70%. It differed from 16 less certain values, most of which include defects' resistance, by a factor of 1.9 on average (15 too low)."}, "Hall_coefficient_at_295_K_for_assumed_scattering_1e-10_m3_C": {"r²SCAN": {"equal_mean_free_paths": {"field along a": 2.04, "field along c": 2.58, "mean": 2.22}, "equal_relaxation_times": {"field along a": -0.595, "field along c": 1.06, "mean": -0.043}}, "PBEsol": {"equal_mean_free_paths": {"field along a": 2.07, "field along c": 2.41, "mean": 2.19}, "equal_relaxation_times": {"field along a": -0.614, "field along c": 0.856, "mean": -0.124}}, "LAK": {"equal_mean_free_paths": {"field along a": 2.04, "field along c": 2.58, "mean": 2.22}, "equal_relaxation_times": {"field along a": -0.565, "field along c": 1.1, "mean": -0.01}}, "HSE06": {"equal_mean_free_paths": {"field along a": 2.01, "field along c": 2.67, "mean": 2.23}, "equal_relaxation_times": {"field along a": -0.55, "field along c": 1.08, "mean": -0.007}}, "r²SCAN with spin–orbit coupling": {"equal_mean_free_paths": {"field along a": 2.03, "field along c": 2.58, "mean": 2.21}, "equal_relaxation_times": {"field along a": -0.598, "field along c": 1.06, "mean": -0.046}}}, "its_mean_for_equal_paths": {"sign": "All 5 methods with a value have it positive, though they share that assumption.", "range_across_methods_1e-10_m3_C": 0.04, "as_percent_of_their_mean_size": 1.8, "equal_times_give_the_opposite_sign_in": ["PBEsol"]}, "from_that_mean": {"r²SCAN": {"sign": "as of holes", "Hall_density_1e22_per_cm3": 2.82, "Hall_density_per_atom": 0.435, "Hall_mobility_for_each_nm_of_path_cm2_V_s": 1.55}, "LAK": {"sign": "as of holes", "Hall_density_1e22_per_cm3": 2.81, "Hall_density_per_atom": 0.434, "Hall_mobility_for_each_nm_of_path_cm2_V_s": 1.55}, "HSE06": {"sign": "as of holes", "Hall_density_1e22_per_cm3": 2.8, "Hall_density_per_atom": 0.433, "Hall_mobility_for_each_nm_of_path_cm2_V_s": 1.54}, "r²SCAN with spin–orbit coupling": {"sign": "as of holes", "Hall_density_1e22_per_cm3": 2.82, "Hall_density_per_atom": 0.435, "Hall_mobility_for_each_nm_of_path_cm2_V_s": 1.55}}, "by_band_in_r²SCAN_for_equal_paths": {"about": "The bands near the Fermi level, upwards in energy, but for those with next to no part. Two that a screw axis sticks together on a face of the zone count as one.", "bands": [{"percent_of_the_conductivity": 5.4, "part_of_the_mean_Hall_coefficient_1e-10_m3_C": 1.12}, {"percent_of_the_conductivity": 22.4, "part_of_the_mean_Hall_coefficient_1e-10_m3_C": 1.22}, {"percent_of_the_conductivity": 72.2, "part_of_the_mean_Hall_coefficient_1e-10_m3_C": -0.126}]}, "magnetoresistance": {"about": "The rise of the resistivity in a field, in % and to no finer than 0.001, for equal paths. It depends only on the field times the path. A mean is over fields and currents along x, y and z. These values have no lab check.", "transverse_mean": {"r²SCAN": {"100 T nm": 0.53, "1000 T nm": 22.0}, "PBEsol": {"100 T nm": 0.54, "1000 T nm": 23.0}, "LAK": {"100 T nm": 0.51, "1000 T nm": 22.0}, "HSE06": {"100 T nm": 0.52, "1000 T nm": 22.0}, "r²SCAN with spin–orbit coupling": {"100 T nm": 0.52, "1000 T nm": 22.0}}, "longitudinal_mean": {"r²SCAN": {"100 T nm": 0.23, "1000 T nm": 9.0}, "PBEsol": {"100 T nm": 0.25, "1000 T nm": 9.3}, "LAK": {"100 T nm": 0.22, "1000 T nm": 8.9}, "HSE06": {"100 T nm": 0.2, "1000 T nm": 8.7}, "r²SCAN with spin–orbit coupling": {"100 T nm": 0.23, "1000 T nm": 9.0}}, "in_r²SCAN_at_100_T_nm": {"field along x": {"current along x": 0.25, "current along y": 0.56, "current along z": 0.5}, "field along y": {"current along x": 0.56, "current along y": 0.25, "current along z": 0.5}, "field along z": {"current along x": 0.53, "current along y": 0.53, "current along z": 0.19}}}, "Fermi_surface": {"r²SCAN": {"rho_lambda_1e-16_ohm_m2": {"along a": 14.0, "along c": 15.1, "mean": 14.3}, "mean_speed_1e5_m_s": 6.8, "ballistic_conductance_1e15_S_m2": {"(001)": 0.495, "(100)": 0.547, "(110)": 0.499, "(101)": 0.548, "(111)": 0.504}}, "PBEsol": {"rho_lambda_1e-16_ohm_m2": {"along a": 13.9, "along c": 15.3, "mean": 14.4}, "mean_speed_1e5_m_s": 6.27, "ballistic_conductance_1e15_S_m2": {"(001)": 0.489, "(100)": 0.548, "(110)": 0.497, "(101)": 0.548, "(111)": 0.502}}, "LAK": {"rho_lambda_1e-16_ohm_m2": {"along a": 14.0, "along c": 15.2, "mean": 14.4}, "mean_speed_1e5_m_s": 7.04, "ballistic_conductance_1e15_S_m2": {"(001)": 0.493, "(100)": 0.546, "(110)": 0.498, "(101)": 0.546, "(111)": 0.503}}, "HSE06": {"rho_lambda_1e-16_ohm_m2": {"along a": 14.1, "along c": 15.2, "mean": 14.4}, "mean_speed_1e5_m_s": 8.2, "ballistic_conductance_1e15_S_m2": {"(001)": 0.491, "(100)": 0.54, "(110)": 0.498, "(101)": 0.543, "(111)": 0.502}}, "r²SCAN with spin–orbit coupling": {"rho_lambda_1e-16_ohm_m2": {"along a": 14.0, "along c": 15.1, "mean": 14.3}, "mean_speed_1e5_m_s": 6.79, "ballistic_conductance_1e15_S_m2": {"(001)": 0.495, "(100)": 0.547, "(110)": 0.498, "(101)": 0.548, "(111)": 0.504}}}, "at_0_K": {"Hall_coefficient_1e-10_m3_C": {"r²SCAN": {"equal_mean_free_paths": {"field along a": 2.04, "field along c": 2.57, "mean": 2.21}, "equal_relaxation_times": {"field along a": -0.605, "field along c": 1.05, "mean": -0.053}}}, "largest_change_of_a_component_with_finer_meshes_and_sheets_in_r²SCAN": {"equal_mean_free_paths": {"1e-10_m3_C": 0.004, "percent_of_the_largest_component": 0.2}, "equal_relaxation_times": {"1e-10_m3_C": 0.004, "percent_of_the_largest_component": 0.4}}}, "copper_calculated_likewise": {"Hall_coefficient_at_295_K_1e-10_m3_C": {"with_the_phonons'_scattering": {"r²SCAN": -0.399, "PBEsol": -0.389, "RPBE": -0.477}, "equal_mean_free_paths": {"r²SCAN": -0.357, "PBEsol": -0.358, "LAK": -0.35, "HSE06": -0.375}, "equal_relaxation_times": {"r²SCAN": -0.452, "PBEsol": -0.453, "LAK": -0.444, "HSE06": -0.472}}, "transverse_magnetoresistance_at_100_T_nm_percent": {"r²SCAN": 0.027, "PBEsol": 0.027, "LAK": 0.027, "HSE06": 0.028}}, "structure_in_r²SCAN": {"conventional_cell": {"lengths_A": [3.7616, 3.7616, 8.7313], "angles_deg": [90.0, 90.0, 90.0]}, "primitive_vectors_A": [[-1.8808, 1.8808, 4.3657], [1.8808, -1.8808, 4.3657], [1.8808, 1.8808, -4.3657]], "fractional_sites": [["Ti", 0.0, 0.0, 0.0], ["Ga", 0.5, 0.5, 0.0], ["Ga", 0.75, 0.25, 0.5], ["Ga", 0.25, 0.75, 0.5]]}, "notes_on_the_results": {"doubts": ["For a field along at least one axis, the Hall coefficient's sign depends on the scattering."]}, "run_times": ["r²SCAN relaxation of the crystal, with a search for lower electronic states, in our DFT code (4 atoms): 289 s on 32 vCPUs (Intel Xeon).", "r²SCAN Fermi sheets at 295 K, with their orbits in a magnetic field, in our DFT code (4 atoms): 67 s on 16 vCPUs (AMD EPYC).", "r²SCAN Fermi sheets at 0 K, with their orbits in a magnetic field, in our DFT code, 2 runs (4 atoms): 24 to 32 s each on 16 vCPUs (AMD EPYC, Intel Xeon).", "PBEsol Fermi sheets at 295 K, with their orbits in a magnetic field, in our DFT code (4 atoms): 71 s on 16 vCPUs (Intel Xeon).", "LAK Fermi sheets at 295 K, with their orbits in a magnetic field, in our DFT code (4 atoms): 75 s on 16 vCPUs (Intel Xeon).", "HSE06 Fermi sheets at 295 K, with their orbits in a magnetic field, in our DFT code (4 atoms): 82 s on 16 vCPUs (AMD EPYC).", "r²SCAN with spin–orbit coupling Fermi sheets at 295 K, with their orbits in a magnetic field, in our DFT code (4 atoms): 129 s on 16 vCPUs (Intel Xeon).", "r²SCAN phonons and their Hall coefficient, in our DFT code (4 atoms): 1,997 s on 32 vCPUs (Intel Xeon).", "PBEsol relaxation of the crystal, with a search for lower electronic states, in our DFT code (4 atoms): 376 s on 32 vCPUs (Intel Xeon).", "PBEsol phonons and their Hall coefficient, in our DFT code (4 atoms): 790 s on 32 vCPUs (AMD EPYC).", "RPBE relaxation of the crystal, with a search for lower electronic states, in our DFT code (4 atoms): 381 s on 32 vCPUs (Intel Xeon).", "RPBE phonons and their Hall coefficient, in our DFT code (4 atoms): 959 s on 32 vCPUs (AMD EPYC)."]}